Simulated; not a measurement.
{"material": "amorphous Y₀.₆P₀.₄O₁.₉ on 4H-SiC", "family": "amorphous insulators on GaN and silicon carbide", "design": {"channel": "4H-SiC", "host": "Y", "guest": "P", "share": 0.4, "nitrogen": 0}, "what": "one cell of amorphous Y₀.₆P₀.₄O₁.₉", "formula": "Y22O68P14", "method": "Quenched from the melt with the learned potential PET-MAD, which also gave the vibrations, and relaxed with its cell in r²SCAN (our DFT code). The gap with vibrations is from one snapshot, so its difference from the gap at rest is noisy. A gap is at Γ. It passes over one filled level for every 20 anions, and up to as many empty ones that are spread over fewer than ten atoms. The optical permittivity is from r²SCAN in VASP.", "check_against_measurements": {"summary": "Barriers for holes were compared with 18 photoemission values from three groups, mostly of simple oxides on GaN. A change of insulator within one group's values was 0.63 eV off, against 1.03 eV for predicting no change, but among the metal oxides alone it was hardly better than predicting no change. Barriers for electrons failed the same check (1.6 eV off, no better than no change), and oxynitrides, the interface's own dipole and the other properties are unchecked.", "properties": {"barrier for holes": {"bar": "missed, with an error in a change of 0.63 eV, where 0.5 was allowed and predicting no change gives 1.03", "least_change_taken_as_resolved": "0.65 eV"}}, "failed": {"barrier for electrons": "an error in a change of 1.63 eV, against a bar of 0.50 and 1.60 for predicting no change"}}, "known_limit": "Against 12 measured cases on GaN and SiC, ten of this method's conduction edges were within about 0.8 eV, as often high as low. MgO's was about 3 eV too low, and that of an oxide of Al and Ti 1.5 eV too high. So a change in the barrier for electrons between insulators was no better than predicting none.", "caveats": ["By our own rule, a cell is partly crystallised if its cations' strongest Bragg peak is over half a perfect crystal's. Glassy ones have 0.15 to 0.4 of it, and some lie between.", "The hybrid's gaps of these glasses can miss those of real films by about 2 eV either way. Silica's is 9.9 eV against a measured 8.9 (Afanas'ev and Stesmans, 2000), and MgO's barriers on GaN are 2.3 eV for holes and 0.1 for electrons, against a measured 1.2 and 2.8 (Supardan and colleagues, 2019)."], "quench_ps": 13.8, "partly_crystallised": false, "density_g_cm3": 3.918, "optical_permittivity_zz": 2.965, "gap_ev": {"r2scan": 4.986, "hse06": 6.045, "dielectric_dependent_pbe0": 7.605, "dielectric_dependent_pbe0_with_vibrations": 7.344}, "cations": {"P": {"anions_around": 4.0, "median_bond_angstrom": 1.541}, "Y": {"anions_around": 6.773, "median_bond_angstrom": 2.323}}, "largest_force_left_ev_angstrom": 0.053, "structure_from_learned_potential": {"lattice_angstrom": [[11.437, 0.0, 0.0], [0.0, 11.437, 0.0], [0.0, 0.0, 11.437]], "sites_fractional": [["P", 0.2462, 0.2173, 0.1944], ["O", 0.1214, 0.7174, 0.5474], ["O", 0.8522, 0.0468, 0.7035], ["P", 0.8631, 0.3294, 0.4664], ["O", 0.1882, 0.6267, 0.0723], ["O", 0.9668, 0.0195, 0.5156], ["O", 0.6582, 0.001, 0.288], ["Y", 0.6138, 0.8837, 0.1316], ["O", 0.2885, 0.1701, 0.0737], ["O", 0.5881, 0.1789, 0.4118], ["O", 0.5503, 0.9034, 0.9278], ["O", 0.9658, 0.3816, 0.5364], ["O", 0.258, 0.6273, 0.8103], ["O", 0.661, 0.0568, 0.8191], ["Y", 0.6274, 0.3704, 0.3076], ["P", 0.998, 0.2802, 0.7742], ["Y", 0.0754, 0.7318, 0.2029], ["O", 0.5505, 0.1748, 0.0494], ["P", 0.4716, 0.2374, 0.7283], ["Y", 0.4168, 0.3364, 0.0318], ["O", 0.7234, 0.2178, 0.1897], ["P", 0.6473, 0.9236, 0.8355], ["Y", 0.8555, 0.0726, 0.9012], ["O", 0.436, 0.9532, 0.1305], ["O", 0.9722, 0.6212, 0.8472], ["O", 0.9895, 0.4118, 0.0442], ["O", 0.791, 0.5124, 0.0006], ["Y", 0.3775, 0.7705, 0.8154], ["O", 0.934, 0.621, 0.5185], ["O", 0.0998, 0.6032, 0.3591], ["O", 0.3961, 0.7016, 0.0154], ["O", 0.9379, 0.6135, 0.118], ["Y", 0.8487, 0.7143, 0.9642], ["P", 0.9912, 0.968, 0.1483], ["O", 0.2934, 0.3432, 0.1988], ["Y", 0.9306, 0.5217, 0.687], ["O", 0.725, 0.042, 0.0566], ["O", 0.2941, 0.8147, 0.6334], ["Y", 0.0875, 0.2147, 0.4892], ["P", 0.6314, 0.6975, 0.328], ["O", 0.9274, 0.2655, 0.3628], ["P", 0.0305, 0.676, 0.4493], ["Y", 0.3069, 0.4769, 0.3625], ["Y", 0.9309, 0.2459, 0.1706], ["Y", 0.3826, 0.2152, 0.4716], ["O", 0.8071, 0.2301, 0.5361], ["Y", 0.8307, 0.9136, 0.3969], ["O", 0.4248, 0.209, 0.8501], ["O", 0.7702, 0.8796, 0.8759], ["Y", 0.1317, 0.5223, 0.9157], ["Y", 0.3242, 0.9412, 0.2778], ["P", 0.312, 0.6661, 0.1139], ["Y", 0.3899, 0.4933, 0.7801], ["O", 0.4937, 0.6475, 0.7297], ["O", 0.3192, 0.6307, 0.5017], ["O", 0.6135, 0.6927, 0.4601], ["O", 0.9792, 0.0649, 0.0566], ["O", 0.6, 0.2847, 0.7364], ["O", 0.5549, 0.4021, 0.1407], ["O", 0.3083, 0.9534, 0.8373], ["O", 0.6799, 0.7255, 0.0456], ["O", 0.8407, 0.4229, 0.1965], ["O", 0.0516, 0.2023, 0.679], ["O", 0.2363, 0.1038, 0.5388], ["O", 0.0681, 0.3965, 0.7774], ["O", 0.668, 0.9941, 0.4968], ["O", 0.534, 0.4653, 0.9141], ["Y", 0.65, 0.6919, 0.6445], ["O", 0.944, 0.8497, 0.0955], ["O", 0.2565, 0.8303, 0.4209], ["O", 0.303, 0.1402, 0.2903], ["O", 0.3951, 0.3283, 0.6655], ["O", 0.2755, 0.7654, 0.1962], ["O", 0.6093, 0.864, 0.7231], ["O", 0.7553, 0.2369, 0.9758], ["O", 0.7489, 0.5545, 0.7328], ["O", 0.6413, 0.574, 0.2757], ["O", 0.9194, 0.0101, 0.2533], ["O", 0.9878, 0.7823, 0.3769], ["O", 0.4602, 0.3835, 0.3998], ["O", 0.4648, 0.0034, 0.4025], ["O", 0.772, 0.4176, 0.4315], ["P", 0.9275, 0.9595, 0.6308], ["Y", 0.4058, 0.0458, 0.9707], ["O", 0.9949, 0.2077, 0.8855], ["O", 0.4804, 0.1315, 0.6451], ["O", 0.3726, 0.5672, 0.1809], ["O", 0.8503, 0.856, 0.5922], ["P", 0.8898, 0.4886, 0.0929], ["O", 0.8697, 0.3281, 0.7553], ["Y", 0.687, 0.131, 0.6326], ["P", 0.6819, 0.1701, 0.072], ["Y", 0.2083, 0.992, 0.6807], ["P", 0.5914, 0.0445, 0.3948], ["O", 0.7408, 0.7728, 0.3003], ["O", 0.5299, 0.7571, 0.2606], ["O", 0.1163, 0.935, 0.1869], ["O", 0.1144, 0.2137, 0.2122], ["P", 0.2589, 0.7461, 0.5224], ["O", 0.0307, 0.9272, 0.7097], ["O", 0.2907, 0.4209, 0.9246], ["Y", 0.7056, 0.4061, 0.8534], ["Y", 0.5643, 0.5809, 0.087], ["O", 0.2271, 0.3313, 0.4472]]}, "structure_after_r2scan": {"lattice_angstrom": [[11.06, -0.193, 0.21], [-0.193, 11.594, -0.143], [0.21, -0.143, 11.502]], "sites_fractional": [["P", 0.2417, 0.2133, 0.1997], ["O", 0.118, 0.6995, 0.5498], ["O", 0.8678, 0.0484, 0.7072], ["P", 0.8553, 0.3388, 0.4721], ["O", 0.1829, 0.6377, 0.0778], ["O", 0.9554, 0.026, 0.5035], ["O", 0.6506, 0.9941, 0.2912], ["Y", 0.6079, 0.8806, 0.1277], ["O", 0.2766, 0.1642, 0.0768], ["O", 0.5844, 0.1814, 0.4031], ["O", 0.5487, 0.8962, 0.93], ["O", 0.9662, 0.3924, 0.532], ["O", 0.269, 0.6224, 0.8185], ["O", 0.6632, 0.0466, 0.8207], ["Y", 0.6316, 0.3729, 0.3022], ["P", 0.0076, 0.2878, 0.772], ["Y", 0.0639, 0.7354, 0.2097], ["O", 0.5452, 0.1728, 0.0435], ["P", 0.4639, 0.2278, 0.733], ["Y", 0.411, 0.3311, 0.0291], ["O", 0.7174, 0.2167, 0.1858], ["P", 0.6525, 0.9153, 0.8379], ["Y", 0.8669, 0.0736, 0.9025], ["O", 0.4276, 0.9547, 0.1338], ["O", 0.9794, 0.6196, 0.8524], ["O", 0.9857, 0.4133, 0.0498], ["O", 0.7837, 0.508, 0.008], ["Y", 0.3954, 0.7653, 0.8118], ["O", 0.9117, 0.6278, 0.5286], ["O", 0.0758, 0.6006, 0.3571], ["O", 0.3999, 0.7118, 0.0264], ["O", 0.9324, 0.6139, 0.1209], ["Y", 0.8523, 0.7148, 0.9646], ["P", 0.9907, 0.9681, 0.1487], ["O", 0.2844, 0.3408, 0.1971], ["Y", 0.9455, 0.5239, 0.6896], ["O", 0.721, 0.0417, 0.0541], ["O", 0.3065, 0.7893, 0.6339], ["Y", 0.0778, 0.2102, 0.4814], ["P", 0.6482, 0.7054, 0.3147], ["O", 0.9111, 0.2736, 0.362], ["P", 0.0161, 0.6744, 0.4543], ["Y", 0.3055, 0.4726, 0.355], ["Y", 0.9278, 0.2514, 0.1732], ["Y", 0.3815, 0.2252, 0.4726], ["O", 0.8031, 0.2405, 0.547], ["Y", 0.8151, 0.9047, 0.401], ["O", 0.4097, 0.2017, 0.8534], ["O", 0.7788, 0.8796, 0.877], ["Y", 0.1339, 0.5244, 0.9247], ["Y", 0.3125, 0.9488, 0.2854], ["P", 0.31, 0.673, 0.123], ["Y", 0.3942, 0.4873, 0.7822], ["O", 0.5058, 0.6346, 0.7157], ["O", 0.3207, 0.6386, 0.4677], ["O", 0.6571, 0.7276, 0.4474], ["O", 0.9842, 0.0665, 0.0618], ["O", 0.5981, 0.2735, 0.7438], ["O", 0.5479, 0.4013, 0.1421], ["O", 0.3211, 0.9436, 0.8243], ["O", 0.6737, 0.7232, 0.0344], ["O", 0.8309, 0.4254, 0.2026], ["O", 0.0524, 0.2156, 0.6694], ["O", 0.231, 0.105, 0.5244], ["O", 0.0835, 0.4031, 0.7756], ["O", 0.6612, 0.0059, 0.4984], ["O", 0.5333, 0.4636, 0.9162], ["Y", 0.6729, 0.6836, 0.6353], ["O", 0.9504, 0.8511, 0.087], ["O", 0.2456, 0.8473, 0.4448], ["O", 0.3099, 0.1468, 0.2894], ["O", 0.3943, 0.3189, 0.6703], ["O", 0.2724, 0.7642, 0.2157], ["O", 0.6143, 0.8482, 0.729], ["O", 0.761, 0.233, 0.974], ["O", 0.7576, 0.5529, 0.7376], ["O", 0.6493, 0.5783, 0.2762], ["O", 0.9093, 0.999, 0.2534], ["O", 0.9844, 0.7851, 0.3914], ["O", 0.4615, 0.3898, 0.3983], ["O", 0.4531, 0.0064, 0.4126], ["O", 0.7592, 0.422, 0.4459], ["P", 0.9365, 0.9649, 0.6212], ["Y", 0.397, 0.0376, 0.9711], ["O", 0.0057, 0.2147, 0.8806], ["O", 0.4703, 0.1215, 0.6498], ["O", 0.3652, 0.5696, 0.1795], ["O", 0.8499, 0.8609, 0.5954], ["P", 0.8825, 0.4894, 0.0979], ["O", 0.8767, 0.3353, 0.7618], ["Y", 0.6934, 0.1255, 0.6432], ["P", 0.679, 0.1676, 0.0676], ["Y", 0.2486, 0.9781, 0.6503], ["P", 0.5848, 0.0486, 0.3963], ["O", 0.7568, 0.7777, 0.2612], ["O", 0.5345, 0.754, 0.2623], ["O", 0.1178, 0.9394, 0.1904], ["O", 0.1066, 0.2041, 0.2328], ["P", 0.258, 0.7415, 0.5186], ["O", 0.0543, 0.9351, 0.6765], ["O", 0.2883, 0.4192, 0.9305], ["Y", 0.7093, 0.4061, 0.853], ["Y", 0.5618, 0.577, 0.0872], ["O", 0.2229, 0.3326, 0.4474]]}, "run_times": ["r²SCAN and HSE06 on the channel's crystal in our DFT code (8 atoms): 8 s on 16 vCPUs (Intel Xeon).", "melt, quench and vibrations of the glass with PET-MAD, 6 runs (104 atoms): 1,890 to 2,633 s each on 4 vCPUs (AMD EPYC).", "r²SCAN relaxation of the glass in our DFT code, 6 runs (104 atoms): 141 to 347 s each on 16 vCPUs (AMD EPYC, Intel Xeon).", "levels of the glass in our DFT code, once with HSE06 and twice with dielectric-dependent PBE0, 6 runs (104 atoms): 183 to 404 s each on 16 vCPUs (AMD EPYC, Intel Xeon).", "melt and quench of the insulator on the channel with PET-MAD, 10 runs (273 atoms): 1,153 to 1,416 s each on 16 vCPUs (AMD EPYC).", "r²SCAN relaxation of the stack in our DFT code, 10 runs (369 atoms): 202 to 461 s each on 16 vCPUs (AMD EPYC, Intel Xeon)."]}